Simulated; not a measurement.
{"formula": "BaSrTi2O6", "space_group": "Fm-3m", "property": "the gap and the moments in HISS, a hybrid with two range separations", "method": {"name": "a middle-range hybrid, starting from the crystal as relaxed in r²SCAN", "program": "dft", "run_in": "HISS", "in_general": "HISS has exact exchange only at middle range (Lucero et al., 2012). Spin–orbit coupling and zero-point motion are left out. Allowing for those, in our tests it usually beat HSE06 in main-group semiconductors above 1.5 eV (tetrahedral ones mostly within 0.3), copper and silver halides, and wide-gap ionic crystals, though there it stays too narrow. Narrower gaps were too wide, and transition-metal oxides' by up to 3 eV. The DFT code gives the levels and the moments, and our own scripts find the band edges among them.", "caveats": ["The authors of HISS fitted its three parameters partly to the band gaps of a small set of solids, and this crystal may have been among them.", "The real crystal has Ba and Sr at random. This is an ordered cubic model of it, in which they alternate."]}, "notes": ["The DFT code calculated the crystal as relaxed in r²SCAN, with no atom moved, in HISS, which has exact exchange only at middle range, on PBE: at most 36%, where two electrons are 0.8 Å apart, and none where they meet or are far apart."], "values": {"band_gap_by_HISS_in_eV": 3.98, "excess_of_the_least_direct_gap_over_the_band_gap_by_HISS_in_eV": 0}, "structure": {"cell": {"a": 7.905}, "sites": [["Ba", "4a", 0, 0, 0], ["Sr", "4b", 0.5, 0.5, 0.5], ["Ti", "8c", 0.25, 0.25, 0.25], ["O", "24d", 0, 0.25, 0.25]], "relaxed_in": "r²SCAN", "starting_structure": "a guess, made by putting Sr on some of the Ba sites of a supercell of BaTiO3"}, "notes_on_the_results": {"notes": ["Band gap (HISS): 3.98 eV, direct, at Γ. r²SCAN's own gap is 2.21 eV, and direct."]}, "run_times": {"this_calculation": ["HISS single point (10 atoms, 4×4×4 k-mesh): 14 s on 16 vCPUs (Intel Xeon)."]}}